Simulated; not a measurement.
{"material": "amorphous Hf₂P₂O₉ on GaSb", "family": "amorphous insulators on silicon, germanium and other cubic channels", "design": {"channel": "GaSb", "host": "Hf", "guest": "P", "share": 0.5, "nitrogen": 0}, "what": "one periodic stack of amorphous Hf₂P₂O₉ and GaSb(001), with two interfaces", "formula": "Ga48Hf24O120P24Sb40", "method": "A stack is periodic, with two abrupt interfaces on GaSb(001), and has no native oxide, interlayer, hydrogen or fixed charge. Both of the channel's faces end in Ga. The insulator has just enough extra anions to take the electrons of the faces' cut bonds. The insulator was melted and quenched between the faces by the learned potential PET-MAD, with every mass set to 25 u, under restraints that keep the channel whole, its back bonds free of anions, the anions apart and the film unpolarised. Then r²SCAN relaxed it for up to about eight steps at one k-point, with the channel's inner planes held, and lined up the two sides by the potentials at their atoms. The insulator's edges are medians over 6 cells of the glass alone, which PET-MAD quenched and r²SCAN relaxed. They are from PBE0 with 1/ε∞ of exact exchange, in one snapshot of PET-MAD's zero-point and 300 K vibrations. The channel's edges are HSE06's at r²SCAN's lattice, with the valence edge raised as spin–orbit coupling raises r²SCAN's. The code is our DFT code, but for the channel's lattice and spin–orbit shift and the glass's ε∞, which are VASP's.", "check_against_measurements": {"summary": "This method failed its check, against internal photoemission from one group on 12 channels and photoemission from seven groups on silicon. Between channels, a change in the insulator's conduction edge over the channel's valence edge was 0.68 eV off (root mean square), where 0.5 was allowed and predicting no change gives 0.70. A change of insulator was 0.69 eV off for electrons, against 0.64, and 0.87 for holes, against 0.92. Without silica, both were about twice as far off as predicting no change. Against internal photoemission, the conduction edges of insulators other than silica lay 0.5 eV too low on silicon, on average, and 0.5 eV too high on germanium. Barriers for holes were 0.7 eV too high on average, and Al₂O₃'s and HfO₂'s on silicon 0.9 to 2.3 eV too high. Nine of the alloy channels weren't compared, SiGe among them. The channel's gap, which the barrier for electrons subtracts, is unchecked, as are the density, the permittivity and the bonds.", "properties": {}}, "caveats": ["The potential feels no long-range field, and it sets where the ions near the interface end up, and so the interface's dipole. Melting eight pairs again in r²SCAN moved their mean barriers by up to 0.7 eV, and the standard errors leave that out.", "A stack has a gap if r²SCAN gives it over 0.3 eV at its one k-point. The others are averaged in, and the mean is unsound if they are the majority.", "By our own rule, a cell is partly crystallised if its cations' strongest Bragg peak is over half a perfect crystal's. Glassy ones have 0.15 to 0.4 of it, and some lie between.", "The hybrid's gaps of these glasses can miss those of real films by about 2 eV either way. Silica's is 9.9 eV against a measured 8.9 (Afanas'ev and Stesmans, 2000)."], "this_stack": {"electron_barrier_ev": 2.377, "hole_barrier_ev": 5.426, "r2scan_gap_at_one_k_point_ev": 1.075}, "mean_of_all_stacks": {"electron_barrier_ev": 3.108, "hole_barrier_ev": 4.695, "percent_with_a_gap": 80.0}, "partly_crystallised": false, "strongest_bragg_peak_of_the_cations": 0.179, "mean_atom_of_the_channel_faces": {"bonds_to_insulator_anions": 1.938, "bonds_to_insulator_cations": 0.0, "bonds_along_the_face": 0.0, "share_with_under_four_bonds": 0.188}, "largest_force_left_ev_angstrom": 0.113, "quench_ps": 13.8, "structure_from_learned_potential": {"lattice_angstrom": [[12.272, 0.0, 0.0], [0.0, 12.272, 0.0], [0.0, 0.0, 34.546]], "sites_fractional": [["Ga", 0.9951, 0.0005, 0.4346], ["Ga", 0.2445, 0.2591, 0.4304], ["Ga", 0.9574, 0.5051, 0.4618], ["Ga", 0.266, 0.7482, 0.4486], ["Ga", 0.5018, 0.0257, 0.4362], ["Ga", 0.7906, 0.2859, 0.4495], ["Ga", 0.5231, 0.5158, 0.4411], ["Ga", 0.6934, 0.7264, 0.4511], ["Sb", 0.1058, 0.3955, 0.403], ["Sb", 0.3692, 0.1293, 0.3908], ["Sb", 0.1278, 0.8635, 0.4009], ["Sb", 0.3766, 0.6245, 0.3994], ["Sb", 0.6376, 0.3733, 0.4006], ["Sb", 0.8707, 0.136, 0.3985], ["Sb", 0.6166, 0.8735, 0.4001], ["Sb", 0.8628, 0.6339, 0.4077], ["Ga", 0.0039, 0.2558, 0.3556], ["Ga", 0.2428, 0.9922, 0.3537], ["Ga", 0.9933, 0.7445, 0.3577], ["Ga", 0.2462, 0.4986, 0.3566], ["Ga", 0.5083, 0.2573, 0.3542], ["Ga", 0.7473, 0.9987, 0.3564], ["Ga", 0.4974, 0.7501, 0.3548], ["Ga", 0.755, 0.5041, 0.3574], ["Sb", 0.125, 0.125, 0.3108], ["Sb", 0.375, 0.375, 0.3108], ["Sb", 0.125, 0.625, 0.3108], ["Sb", 0.375, 0.875, 0.3108], ["Sb", 0.625, 0.125, 0.3108], ["Sb", 0.875, 0.375, 0.3108], ["Sb", 0.625, 0.625, 0.3108], ["Sb", 0.875, 0.875, 0.3108], ["Ga", 0.0, 0.0, 0.2664], ["Ga", 0.25, 0.25, 0.2664], ["Ga", 0.0, 0.5, 0.2664], ["Ga", 0.25, 0.75, 0.2664], ["Ga", 0.5, 0.0, 0.2664], ["Ga", 0.75, 0.25, 0.2664], ["Ga", 0.5, 0.5, 0.2664], ["Ga", 0.75, 0.75, 0.2664], ["Sb", 0.125, 0.375, 0.222], ["Sb", 0.375, 0.125, 0.222], ["Sb", 0.125, 0.875, 0.222], ["Sb", 0.375, 0.625, 0.222], ["Sb", 0.625, 0.375, 0.222], ["Sb", 0.875, 0.125, 0.222], ["Sb", 0.625, 0.875, 0.222], ["Sb", 0.875, 0.625, 0.222], ["Ga", 0.0, 0.25, 0.1776], ["Ga", 0.25, 0.0, 0.1776], ["Ga", 0.0, 0.75, 0.1776], ["Ga", 0.25, 0.5, 0.1776], ["Ga", 0.5, 0.25, 0.1776], ["Ga", 0.75, 0.0, 0.1776], ["Ga", 0.5, 0.75, 0.1776], ["Ga", 0.75, 0.5, 0.1776], ["Sb", 0.125, 0.125, 0.1332], ["Sb", 0.375, 0.375, 0.1332], ["Sb", 0.125, 0.625, 0.1332], ["Sb", 0.375, 0.875, 0.1332], ["Sb", 0.625, 0.125, 0.1332], ["Sb", 0.875, 0.375, 0.1332], ["Sb", 0.625, 0.625, 0.1332], ["Sb", 0.875, 0.875, 0.1332], ["Ga", 0.9892, 0.0068, 0.0894], ["Ga", 0.2606, 0.2433, 0.088], ["Ga", 0.9936, 0.5011, 0.0873], ["Ga", 0.2597, 0.7402, 0.0914], ["Ga", 0.4934, 0.0055, 0.0894], ["Ga", 0.7526, 0.2495, 0.0846], ["Ga", 0.5025, 0.4885, 0.0879], ["Ga", 0.7569, 0.7445, 0.0893], ["Sb", 0.1316, 0.3741, 0.0466], ["Sb", 0.386, 0.1288, 0.0416], ["Sb", 0.114, 0.8567, 0.0565], ["Sb", 0.3675, 0.6049, 0.0453], ["Sb", 0.6155, 0.3635, 0.0367], ["Sb", 0.8783, 0.1225, 0.0378], ["Sb", 0.6246, 0.8738, 0.051], ["Sb", 0.8883, 0.6401, 0.0419], ["Ga", 0.0553, 0.217, 0.0022], ["Ga", 0.2239, 0.0001, 0.0159], ["Ga", 0.1125, 0.7738, 0.9873], ["Ga", 0.2199, 0.5128, 0.9948], ["Ga", 0.5581, 0.2126, 0.9769], ["Ga", 0.7253, 0.9992, 0.0009], ["Ga", 0.5135, 0.7264, 0.0131], ["Ga", 0.7131, 0.5495, 0.0124], ["P", 0.2376, 0.7817, 0.6116], ["O", 0.252, 0.4781, 0.8027], ["Hf", 0.1154, 0.6688, 0.53], ["O", 0.7805, 0.9388, 0.6336], ["P", 0.4011, 0.5546, 0.7107], ["O", 0.4797, 0.8521, 0.5127], ["O", 0.5746, 0.3203, 0.6808], ["O", 0.3162, 0.9582, 0.5376], ["O", 0.0584, 0.3043, 0.9572], ["O", 0.8829, 0.8789, 0.8969], ["O", 0.225, 0.6783, 0.4919], ["O", 0.9763, 0.9752, 0.954], ["Hf", 0.6266, 0.5, 0.7671], ["P", 0.7195, 0.0599, 0.8228], ["O", 0.7459, 0.2102, 0.4944], ["O", 0.2332, 0.9176, 0.7904], ["O", 0.2916, 0.5479, 0.73], ["Hf", 0.4209, 0.3317, 0.6593], ["Hf", 0.5107, 0.807, 0.712], ["P", 0.6399, 0.1448, 0.4954], ["P", 0.8225, 0.8892, 0.5955], ["O", 0.5682, 0.4183, 0.8124], ["O", 0.7797, 0.3119, 0.6787], ["P", 0.7583, 0.7067, 0.7183], ["P", 0.4634, 0.7263, 0.8037], ["Hf", 0.0005, 0.8135, 0.8644], ["O", 0.9251, 0.8268, 0.609], ["O", 0.4024, 0.4862, 0.6736], ["Hf", 0.5322, 0.505, 0.868], ["O", 0.7082, 0.8119, 0.4935], ["O", 0.6691, 0.7916, 0.7107], ["Hf", 0.9616, 0.618, 0.945], ["P", 0.9808, 0.384, 0.9375], ["O", 0.8584, 0.9772, 0.5656], ["Hf", 0.1292, 0.003, 0.9334], ["O", 0.8465, 0.7207, 0.6891], ["O", 0.0752, 0.5453, 0.758], ["O", 0.6205, 0.0838, 0.9821], ["Hf", 0.0, 0.9582, 0.5369], ["O", 0.7809, 0.9086, 0.9593], ["O", 0.2298, 0.7521, 0.6569], ["Hf", 0.3831, 0.985, 0.7858], ["O", 0.4942, 0.6377, 0.8324], ["O", 0.2985, 0.3277, 0.7531], ["O", 0.3595, 0.2233, 0.6966], ["O", 0.2755, 0.0881, 0.9129], ["O", 0.8827, 0.5536, 0.7763], ["O", 0.6362, 0.2878, 0.9389], ["O", 0.5646, 0.608, 0.9083], ["O", 0.7131, 0.6024, 0.8056], ["P", 0.65, 0.3007, 0.8954], ["O", 0.0898, 0.0571, 0.7742], ["P", 0.2904, 0.4315, 0.9074], ["P", 0.384, 0.9284, 0.5025], ["O", 0.7084, 0.594, 0.7238], ["O", 0.6485, 0.012, 0.8542], ["Hf", 0.2449, 0.0476, 0.5853], ["P", 0.4368, 0.8604, 0.9441], ["O", 0.1896, 0.0585, 0.8371], ["O", 0.0452, 0.8072, 0.529], ["P", 0.6724, 0.2911, 0.7049], ["O", 0.2825, 0.2484, 0.4797], ["O", 0.8356, 0.0771, 0.8365], ["O", 0.2284, 0.3325, 0.8899], ["P", 0.3611, 0.2965, 0.5867], ["O", 0.3739, 0.3813, 0.5543], ["O", 0.0208, 0.6674, 0.8913], ["Hf", 0.1342, 0.0783, 0.6824], ["O", 0.1724, 0.2878, 0.8062], ["O", 0.0094, 0.2157, 0.8363], ["O", 0.4672, 0.8463, 0.8219], ["P", 0.1682, 0.8105, 0.6928], ["O", 0.664, 0.423, 0.8864], ["O", 0.3843, 0.9916, 0.6164], ["O", 0.6148, 0.1169, 0.4526], ["Hf", 0.2096, 0.6354, 0.7723], ["O", 0.8073, 0.7368, 0.761], ["O", 0.1853, 0.8905, 0.6049], ["O", 0.1335, 0.6729, 0.8232], ["O", 0.3955, 0.8406, 0.9032], ["O", 0.9744, 0.0056, 0.4849], ["O", 0.9098, 0.3206, 0.9094], ["O", 0.0007, 0.0146, 0.6664], ["O", 0.4298, 0.6709, 0.6993], ["P", 0.4491, 0.8876, 0.6164], ["Hf", 0.031, 0.2144, 0.7682], ["O", 0.1314, 0.6222, 0.9761], ["P", 0.3952, 0.0812, 0.9269], ["O", 0.488, 0.5073, 0.7385], ["O", 0.5464, 0.264, 0.8731], ["O", 0.6846, 0.3634, 0.7405], ["Hf", 0.4119, 0.3039, 0.5045], ["O", 0.6708, 0.1677, 0.8062], ["Hf", 0.6687, 0.712, 0.9277], ["O", 0.1407, 0.1011, 0.9859], ["O", 0.4634, 0.9323, 0.7418], ["O", 0.4256, 0.1835, 0.9489], ["O", 0.6504, 0.0414, 0.5204], ["Hf", 0.8973, 0.1767, 0.8794], ["O", 0.2792, 0.4377, 0.9513], ["O", 0.7095, 0.4624, 0.6336], ["P", 0.3668, 0.2212, 0.7408], ["O", 0.5481, 0.2161, 0.5122], ["O", 0.7376, 0.82, 0.5748], ["O", 0.2469, 0.536, 0.8878], ["O", 0.3651, 0.788, 0.6053], ["O", 0.5371, 0.7232, 0.7682], ["O", 0.9199, 0.4564, 0.9667], ["O", 0.8338, 0.0676, 0.9176], ["O", 0.3669, 0.3142, 0.8215], ["Hf", 0.153, 0.201, 0.8631], ["O", 0.1101, 0.8874, 0.8942], ["O", 0.6094, 0.6131, 0.4643], ["O", 0.8882, 0.1573, 0.7561], ["O", 0.3457, 0.7109, 0.7911], ["O", 0.4081, 0.782, 0.9761], ["Hf", 0.6317, 0.883, 0.5344], ["O", 0.4733, 0.2789, 0.6074], ["O", 0.8854, 0.7103, 0.8268], ["O", 0.7437, 0.2373, 0.8781], ["O", 0.043, 0.4723, 0.9131], ["O", 0.5628, 0.8629, 0.9386], ["O", 0.6763, 0.1702, 0.7129], ["O", 0.8086, 0.6392, 0.9304], ["P", 0.798, 0.387, 0.642], ["P", 0.8694, 0.9557, 0.9324], ["O", 0.1021, 0.2019, 0.718], ["O", 0.1074, 0.0554, 0.5571], ["O", 0.889, 0.3783, 0.4684], ["O", 0.5381, 0.8832, 0.5872], ["O", 0.9809, 0.7636, 0.9642], ["Hf", 0.5229, 0.2398, 0.8162], ["Hf", 0.1051, 0.5586, 0.8617], ["O", 0.1996, 0.8957, 0.9712], ["O", 0.2078, 0.9281, 0.6957], ["O", 0.3145, 0.1169, 0.7553], ["O", 0.3988, 0.9798, 0.9577], ["P", 0.2735, 0.3576, 0.7975], ["O", 0.7213, 0.9822, 0.7874], ["O", 0.4746, 0.0469, 0.8961], ["O", 0.4548, 0.0922, 0.8173], ["O", 0.0489, 0.7977, 0.6848], ["O", 0.4875, 0.8609, 0.6578], ["O", 0.9031, 0.3647, 0.6244], ["P", 0.1363, 0.9847, 0.8056], ["O", 0.3238, 0.1919, 0.5665], ["O", 0.2011, 0.118, 0.6345], ["O", 0.4809, 0.2399, 0.7559], ["O", 0.9672, 0.3727, 0.7636], ["O", 0.657, 0.7925, 0.8776], ["O", 0.0124, 0.473, 0.824], ["O", 0.4111, 0.4289, 0.8954], ["O", 0.4517, 0.4225, 0.4735], ["O", 0.0555, 0.132, 0.9016], ["O", 0.0198, 0.565, 0.5042], ["P", 0.822, 0.6552, 0.7959], ["Hf", 0.9103, 0.8813, 0.6682], ["P", 0.9901, 0.4828, 0.7806], ["O", 0.8337, 0.9428, 0.7136], ["O", 0.6281, 0.6558, 0.9861], ["Hf", 0.7758, 0.0615, 0.7405], ["O", 0.1933, 0.6903, 0.5868], ["O", 0.3176, 0.8771, 0.4693], ["O", 0.4327, 0.0327, 0.4843], ["Hf", 0.5446, 0.8996, 0.8742], ["O", 0.0458, 0.9096, 0.8196], ["O", 0.1996, 0.748, 0.7291], ["O", 0.2922, 0.3382, 0.6207]]}, "structure_after_r2scan": {"lattice_angstrom": [[12.272, 0.0, 0.0], [0.0, 12.272, 0.0], [0.0, 0.0, 34.546]], "sites_fractional": [["Ga", 0.0085, 0.0077, 0.4302], ["Ga", 0.2445, 0.2611, 0.4311], ["Ga", 0.9597, 0.5092, 0.4612], ["Ga", 0.2682, 0.7492, 0.4491], ["Ga", 0.5012, 0.0279, 0.4341], ["Ga", 0.7978, 0.2872, 0.4491], ["Ga", 0.5284, 0.5175, 0.4395], ["Ga", 0.6964, 0.7268, 0.4485], ["Sb", 0.1067, 0.3983, 0.4038], ["Sb", 0.3685, 0.1337, 0.3901], ["Sb", 0.1302, 0.8587, 0.4001], ["Sb", 0.3789, 0.6258, 0.3999], ["Sb", 0.6422, 0.3733, 0.401], ["Sb", 0.872, 0.137, 0.398], ["Sb", 0.6147, 0.874, 0.3996], ["Sb", 0.8642, 0.6351, 0.4072], ["Ga", 0.0059, 0.2576, 0.3553], ["Ga", 0.2435, 0.9921, 0.3535], ["Ga", 0.9931, 0.7438, 0.3566], ["Ga", 0.2479, 0.5, 0.3567], ["Ga", 0.5111, 0.2603, 0.354], ["Ga", 0.7468, 0.9985, 0.3561], ["Ga", 0.4971, 0.7504, 0.3541], ["Ga", 0.7566, 0.5047, 0.3569], ["Sb", 0.125, 0.125, 0.3108], ["Sb", 0.375, 0.375, 0.3108], ["Sb", 0.125, 0.625, 0.3108], ["Sb", 0.375, 0.875, 0.3108], ["Sb", 0.625, 0.125, 0.3108], ["Sb", 0.875, 0.375, 0.3108], ["Sb", 0.625, 0.625, 0.3108], ["Sb", 0.875, 0.875, 0.3108], ["Ga", 0.0, 0.0, 0.2664], ["Ga", 0.25, 0.25, 0.2664], ["Ga", 0.0, 0.5, 0.2664], ["Ga", 0.25, 0.75, 0.2664], ["Ga", 0.5, 0.0, 0.2664], ["Ga", 0.75, 0.25, 0.2664], ["Ga", 0.5, 0.5, 0.2664], ["Ga", 0.75, 0.75, 0.2664], ["Sb", 0.125, 0.375, 0.222], ["Sb", 0.375, 0.125, 0.222], ["Sb", 0.125, 0.875, 0.222], ["Sb", 0.375, 0.625, 0.222], ["Sb", 0.625, 0.375, 0.222], ["Sb", 0.875, 0.125, 0.222], ["Sb", 0.625, 0.875, 0.222], ["Sb", 0.875, 0.625, 0.222], ["Ga", 0.0, 0.25, 0.1776], ["Ga", 0.25, 0.0, 0.1776], ["Ga", 0.0, 0.75, 0.1776], ["Ga", 0.25, 0.5, 0.1776], ["Ga", 0.5, 0.25, 0.1776], ["Ga", 0.75, 0.0, 0.1776], ["Ga", 0.5, 0.75, 0.1776], ["Ga", 0.75, 0.5, 0.1776], ["Sb", 0.125, 0.125, 0.1332], ["Sb", 0.375, 0.375, 0.1332], ["Sb", 0.125, 0.625, 0.1332], ["Sb", 0.375, 0.875, 0.1332], ["Sb", 0.625, 0.125, 0.1332], ["Sb", 0.875, 0.375, 0.1332], ["Sb", 0.625, 0.625, 0.1332], ["Sb", 0.875, 0.875, 0.1332], ["Ga", 0.9871, 0.0085, 0.0895], ["Ga", 0.2612, 0.2447, 0.0881], ["Ga", 0.9936, 0.5012, 0.0877], ["Ga", 0.2607, 0.7401, 0.092], ["Ga", 0.4948, 0.0063, 0.0894], ["Ga", 0.7522, 0.2517, 0.0839], ["Ga", 0.504, 0.4874, 0.0872], ["Ga", 0.7548, 0.747, 0.0893], ["Sb", 0.1339, 0.3774, 0.0465], ["Sb", 0.3893, 0.1311, 0.0402], ["Sb", 0.1168, 0.86, 0.0573], ["Sb", 0.3726, 0.6105, 0.0445], ["Sb", 0.6203, 0.3695, 0.0341], ["Sb", 0.8789, 0.1235, 0.0361], ["Sb", 0.6269, 0.8783, 0.049], ["Sb", 0.8914, 0.6442, 0.0424], ["Ga", 0.0573, 0.2202, 0.0029], ["Ga", 0.228, 0.0021, 0.0168], ["Ga", 0.1189, 0.7765, 0.989], ["Ga", 0.227, 0.5165, 0.9965], ["Ga", 0.5592, 0.2132, 0.9781], ["Ga", 0.7283, 0.0004, 0.9977], ["Ga", 0.5148, 0.7344, 0.0109], ["Ga", 0.7163, 0.5593, 0.0109], ["P", 0.24, 0.7852, 0.6146], ["O", 0.2404, 0.4932, 0.8042], ["Hf", 0.1184, 0.6761, 0.5295], ["O", 0.8029, 0.9845, 0.6236], ["P", 0.3897, 0.5809, 0.7117], ["O", 0.4847, 0.8553, 0.5084], ["O", 0.5737, 0.3715, 0.6802], ["O", 0.3317, 0.9627, 0.5396], ["O", 0.0699, 0.3067, 0.957], ["O", 0.9005, 0.875, 0.8931], ["O", 0.2302, 0.6745, 0.4924], ["O", 0.9772, 0.9781, 0.9514], ["Hf", 0.6168, 0.5474, 0.7682], ["P", 0.7241, 0.0787, 0.8169], ["O", 0.7522, 0.2061, 0.493], ["O", 0.2492, 0.9376, 0.7876], ["O", 0.2824, 0.568, 0.7324], ["Hf", 0.4219, 0.3689, 0.6575], ["Hf", 0.5218, 0.8213, 0.7128], ["P", 0.6452, 0.1429, 0.4934], ["P", 0.8443, 0.9177, 0.5889], ["O", 0.5809, 0.4492, 0.8122], ["O", 0.7783, 0.387, 0.6768], ["P", 0.7665, 0.7379, 0.7187], ["P", 0.4632, 0.7401, 0.8046], ["Hf", 0.0281, 0.8124, 0.8628], ["O", 0.9375, 0.8511, 0.6077], ["O", 0.386, 0.5201, 0.6728], ["Hf", 0.5446, 0.5217, 0.8707], ["O", 0.7138, 0.8101, 0.492], ["O", 0.6798, 0.8275, 0.7219], ["Hf", 0.9714, 0.6229, 0.9467], ["P", 0.9899, 0.3847, 0.9379], ["O", 0.8895, 0.9916, 0.5564], ["Hf", 0.1324, 0.008, 0.9351], ["O", 0.8379, 0.7598, 0.6848], ["O", 0.0626, 0.5758, 0.7618], ["O", 0.6267, 0.0846, 0.9765], ["Hf", 0.0344, 0.9779, 0.5306], ["O", 0.7844, 0.9021, 0.953], ["O", 0.217, 0.7562, 0.6595], ["Hf", 0.3953, 0.0096, 0.7834], ["O", 0.4953, 0.6538, 0.8337], ["O", 0.2991, 0.3479, 0.7541], ["O", 0.3647, 0.2607, 0.695], ["O", 0.2748, 0.1005, 0.9106], ["O", 0.8715, 0.5529, 0.7806], ["O", 0.6381, 0.2871, 0.9377], ["O", 0.5843, 0.6304, 0.9067], ["O", 0.7151, 0.6462, 0.8043], ["P", 0.656, 0.3089, 0.8954], ["O", 0.098, 0.0692, 0.7738], ["P", 0.304, 0.4385, 0.9094], ["P", 0.3868, 0.9317, 0.5017], ["O", 0.7094, 0.6276, 0.7219], ["O", 0.6472, 0.0274, 0.8459], ["Hf", 0.2689, 0.0522, 0.5879], ["P", 0.4417, 0.8674, 0.9403], ["O", 0.199, 0.0696, 0.8365], ["O", 0.0654, 0.8225, 0.5248], ["P", 0.6763, 0.3494, 0.7029], ["O", 0.2856, 0.2511, 0.4804], ["O", 0.8386, 0.0932, 0.8323], ["O", 0.2463, 0.3394, 0.8901], ["P", 0.3739, 0.3088, 0.5858], ["O", 0.3808, 0.3879, 0.5518], ["O", 0.034, 0.6698, 0.8935], ["Hf", 0.1524, 0.094, 0.6847], ["O", 0.1884, 0.2945, 0.8094], ["O", 0.0194, 0.2245, 0.8369], ["O", 0.476, 0.8616, 0.8195], ["P", 0.1611, 0.825, 0.6941], ["O", 0.6717, 0.4327, 0.8889], ["O", 0.4087, 0.9826, 0.6159], ["O", 0.6204, 0.1112, 0.4512], ["Hf", 0.2037, 0.6558, 0.7749], ["O", 0.8402, 0.7465, 0.7577], ["O", 0.2014, 0.8992, 0.6077], ["O", 0.1373, 0.6889, 0.8285], ["O", 0.4073, 0.8438, 0.8989], ["O", 0.0263, 0.0388, 0.4799], ["O", 0.9137, 0.3194, 0.9121], ["O", 0.0168, 0.0402, 0.6668], ["O", 0.4155, 0.7002, 0.7035], ["P", 0.4635, 0.873, 0.6161], ["Hf", 0.042, 0.228, 0.7693], ["O", 0.1375, 0.6242, 0.9764], ["P", 0.396, 0.0898, 0.9236], ["O", 0.4804, 0.5295, 0.7368], ["O", 0.5544, 0.279, 0.8702], ["O", 0.6823, 0.4139, 0.7403], ["Hf", 0.4178, 0.3057, 0.5026], ["O", 0.6789, 0.1903, 0.8011], ["Hf", 0.6884, 0.7347, 0.9292], ["O", 0.1435, 0.1039, 0.9865], ["O", 0.4713, 0.9484, 0.7394], ["O", 0.4292, 0.1888, 0.9465], ["O", 0.6532, 0.0402, 0.5194], ["Hf", 0.9024, 0.1823, 0.8783], ["O", 0.2887, 0.4407, 0.9529], ["O", 0.6919, 0.5311, 0.6331], ["P", 0.3729, 0.2489, 0.7388], ["O", 0.5535, 0.2159, 0.5094], ["O", 0.7555, 0.8473, 0.5715], ["O", 0.2577, 0.5426, 0.8899], ["O", 0.3691, 0.7791, 0.6126], ["O", 0.5366, 0.7247, 0.7684], ["O", 0.9328, 0.4597, 0.9669], ["O", 0.8371, 0.0618, 0.9113], ["O", 0.3825, 0.3507, 0.8203], ["Hf", 0.1627, 0.2062, 0.8661], ["O", 0.1261, 0.8945, 0.8938], ["O", 0.6128, 0.6151, 0.4635], ["O", 0.9008, 0.1756, 0.7534], ["O", 0.3454, 0.7264, 0.7923], ["O", 0.4135, 0.7882, 0.972], ["Hf", 0.6364, 0.8814, 0.5316], ["O", 0.4849, 0.3073, 0.6082], ["O", 0.9036, 0.72, 0.8251], ["O", 0.7496, 0.2472, 0.8768], ["O", 0.0507, 0.4683, 0.9111], ["O", 0.5672, 0.88, 0.9368], ["O", 0.6935, 0.2287, 0.7085], ["O", 0.8193, 0.6482, 0.9309], ["P", 0.7912, 0.4727, 0.6426], ["P", 0.8759, 0.9518, 0.9274], ["O", 0.1172, 0.2194, 0.7199], ["O", 0.133, 0.0666, 0.56], ["O", 0.8885, 0.3846, 0.4699], ["O", 0.5425, 0.8515, 0.5843], ["O", 0.989, 0.769, 0.9644], ["Hf", 0.5345, 0.2691, 0.8134], ["Hf", 0.115, 0.5602, 0.8641], ["O", 0.202, 0.8995, 0.9715], ["O", 0.2134, 0.9377, 0.6966], ["O", 0.3277, 0.1372, 0.7497], ["O", 0.3957, 0.9853, 0.9526], ["P", 0.2786, 0.3759, 0.7991], ["O", 0.7276, 0.0081, 0.7798], ["O", 0.4715, 0.057, 0.8912], ["O", 0.4597, 0.1246, 0.8128], ["O", 0.0413, 0.8256, 0.6862], ["O", 0.5144, 0.854, 0.6565], ["O", 0.9017, 0.4717, 0.6279], ["P", 0.1486, 0.9968, 0.8044], ["O", 0.3471, 0.1967, 0.5693], ["O", 0.2294, 0.1237, 0.638], ["O", 0.4866, 0.2702, 0.7537], ["O", 0.9823, 0.3874, 0.7644], ["O", 0.6741, 0.814, 0.8778], ["O", 0.0135, 0.4858, 0.8262], ["O", 0.4257, 0.443, 0.8986], ["O", 0.4544, 0.4229, 0.4713], ["O", 0.0582, 0.1356, 0.9013], ["O", 0.0187, 0.5779, 0.5033], ["P", 0.8327, 0.6719, 0.7951], ["Hf", 0.9129, 0.918, 0.664], ["P", 0.9887, 0.4972, 0.7831], ["O", 0.8186, 0.9929, 0.7023], ["O", 0.6361, 0.6713, 0.9844], ["Hf", 0.7747, 0.1043, 0.7354], ["O", 0.1935, 0.699, 0.5883], ["O", 0.3077, 0.8796, 0.4728], ["O", 0.4304, 0.0359, 0.4822], ["Hf", 0.5569, 0.9128, 0.8729], ["O", 0.0643, 0.9147, 0.8176], ["O", 0.1836, 0.7636, 0.7317], ["O", 0.2981, 0.3527, 0.6179]]}, "definitions": "The barrier for holes is the channel's valence edge less the insulator's, and that for electrons is the insulator's conduction edge less the channel's. By our own rule, the glass's valence edge passes over one filled level for every 20 anions, which in oxides usually puts it 0.2 to 0.7 eV under the highest, and with nitrogen can put it further. Its conduction edge passes over up to as many empty levels that are spread over fewer than ten atoms.", "run_times": ["r²SCAN and HSE06 on the channel's crystal in our DFT code (8 atoms): 64 s on 16 vCPUs (AMD EPYC).", "melt, quench and vibrations of the glass with PET-MAD, 6 runs (104 atoms): 1,494 to 1,848 s each on 4 vCPUs (AMD EPYC).", "r²SCAN relaxation of the glass in our DFT code, 6 runs (104 atoms): 165 to 645 s each on 16 vCPUs (AMD EPYC, Intel Xeon).", "levels of the glass in our DFT code, once with HSE06 and twice with dielectric-dependent PBE0, 6 runs (104 atoms): 415 to 674 s each on 16 vCPUs (AMD EPYC, Intel Xeon).", "melt and quench of the insulator on the channel with PET-MAD, 10 runs (256 atoms): 584 to 1,584 s each on 16 vCPUs (AMD EPYC, Intel Xeon).", "r²SCAN relaxation of the stack in our DFT code, 10 runs (256 atoms): 396 to 1,062 s each on 16 vCPUs (AMD EPYC, Intel Xeon)."]}